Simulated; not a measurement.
{"formula": "CrSi2", "space_group": "P6_222", "property": "relaxed structure and ground state", "method": {"name": "PBE+D3", "program": "dft", "in_general": "The crystal is relaxed with density functional theory in a plane-wave PAW code, using PBE+D3, with spin. That is PBE, a GGA functional, with the D3(BJ) correction for dispersion forces. DFT starts from a learned potential's guess (PET-MAD or PET-OMat) where that lies near the starting structure, and from the starting structure too where the guess goes far. A few collinear magnetic orders are tried wherever a moment survives, and the relaxation keeps the starting symmetry unless such an order lowers it. All this is at 0 K, for perfectly ordered crystals, without zero-point energy, spin–orbit coupling or a Hubbard U."}, "structure": {"cell": {"a": 4.351, "c": 6.294}, "sites": [["Cr", "3c", 0.5, 0, 0], ["Si", "6i", 0.1662, 0.3324, 0]], "relaxed_in": "PBE+D3", "starting_structure": "a measured one from the Crystallography Open Database", "before_relaxation": {"space_group": "P6_222", "cell": {"a": 4.422, "c": 6.351}, "sites": [["Cr", "3c", 0.5, 0, 0], ["Si", "6i", 0.1667, 0.3334, 0]]}}, "values": {"volume_Å3_per_atom": 11.46, "density_g_per_cm3": 5.22, "formation_energy_eV_per_atom": -0.502, "band_gap_eV": 0.37, "least_direct_gap_eV": 0.57, "magnetic_order": "none"}, "measured": ["Measured at an unlisted temperature: a = 4.422 Å and c = 6.351 Å (Arkiv foer Kemi, Mineralogi och Geologi, A 11, 1, 1934; COD 1010033). Cells that old were often given in kX units, and so may be 0.2% too short. The relaxed volume is 4.0% smaller. In the measured cell, the relaxed fractional coordinates put every atom within 0.01 Å of its measured place."], "notes_on_the_results": {"notes": ["Relaxed CrSi₂: space group P6_222, 9 atoms in the primitive cell, 11.46 Å³ per atom, 5.22 g/cm³", "Neighbours: Cr has 10 Si (4 at 2.45, 4 at 2.51 and 2 at 2.52 Å) and 4 Cr at 3.02 Å. Si has 5 Si (2 at 2.44, 1 at 2.51 and 2 at 2.52 Å) and 5 Cr (2 at 2.45, 2 at 2.51 and 1 at 2.52 Å).", "Formation energy: −0.502 eV per atom, from antiferromagnetic bcc Cr (space group Im-3m) and Si (space group Fd-3m).", "Magnetism: no moments survive from a start with parallel spins.", "Band gap (PBE+D3): 0.37 eV, indirect, from L to M. The least direct gap is 0.57 eV, at L."]}, "run_times": {"this_calculation": ["PBE+D3 single point, 3 runs (9 atoms): from 5 s (108 k-points, spin-polarised) to 9 s (486 k-points) on 4 vCPUs (AMD EPYC), summing to 21 s.", "PBE+D3 relaxation (9 atoms, 245 k-points, 5 steps): 5 s on 4 vCPUs (AMD EPYC).", "PBE+D3 single point with band energies, 2 runs (9 atoms, 245 k-points): 4 s (bands at 20 k-points) and 10 s (bands at 111 k-points) on 4 vCPUs (AMD EPYC).", "s-dftd3, D3 dispersion energies at several volumes (9 atoms): 1 s on 4 vCPUs (Intel Xeon).", "Together these used 2.7 vCPU-minutes."]}}